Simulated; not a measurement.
{"formula": "Na2NbSe3", "space_group": "P-1", "property": "Bader charges", "method": {"name": "r²SCAN, with Bader's analysis of the density", "program": "our DFT code", "known_error": "In our tests on over 100 crystals, our DFT code's and VASP's mean charges of an element differed by 0.01 e in the median, and by about 0.3 e at most, in perchlorates, where our DFT code's match a calculation with all the electrons."}, "notes": ["Sites are numbered by element in the order of the structure's list, and are given only where an element's atoms differ by 0.05 e or more.", "A Bader charge is not an oxidation state: in a salt it's usually smaller, and in an alloy it also counts how the atoms share the space.", "Our own script averages the atoms' charges, and gives any maximum of the density on a bond between two like atoms of a non-metal or metalloid to those atoms."], "structure": {"cell": {"a": 6.686, "b": 6.697, "c": 7.313, "alpha": 82.32, "beta": 71.21, "gamma": 61.31}, "sites": [["Na", "1a", 0, 0, 0], ["Na", "1f", 0.5, 0, 0.5], ["Na", "2i", 0.129, 0.6991, 0.4994], ["Nb", "2i", 0.3615, 0.3662, 0.0029], ["Se", "2i", 0.0646, 0.3716, 0.7904], ["Se", "2i", 0.302, 0.993, 0.2076], ["Se", "2i", 0.4363, 0.6429, 0.754]], "relaxed_in": "r²SCAN", "starting_structure": "a calculated one from the Alexandria database"}, "values": {"mean_charges_e": {"Na": 0.85, "Nb": 1.65, "Se": -1.12}, "charges_of_unlike_sites_e": {"Se1": -1.13, "Se2": -1.16, "Se3": -1.06}, "mean_basin_volumes_Å3": {"Na": 9.3, "Nb": 14.4, "Se": 34.3}}, "ground_state": {"method": "r²SCAN", "program": "our DFT code", "energy_above_hull_meV_per_atom": 33, "magnetic_order": "none"}, "notes_on_the_results": {"notes": ["The remaining notes are on the crystal's structure and ground state.", "At its size, the gap in r²SCAN is typically 20 to 40% too narrow, by our tests, and can be under half the real one."]}, "run_times": {"this_property": ["Our DFT code, r²SCAN single point with Bader charges (12 atoms, 168 k-points): 12 s on 16 vCPUs (AMD EPYC)."]}}